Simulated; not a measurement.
{"formula": "Cs6Au5Br", "space_group": "C2/m", "property": "Bader charges", "method": {"name": "r²SCAN, with Bader's analysis of the density", "program": "our DFT code", "known_error": "In our tests on over 100 crystals, our DFT code's and VASP's mean charges of an element differed by 0.01 e in the median, and by about 0.3 e at most, in perchlorates, where our DFT code's match a calculation with all the electrons."}, "notes": ["A Bader charge is not an oxidation state: in a salt it's usually smaller, and in an alloy it also counts how the atoms share the space.", "Our own script averages the atoms' charges, and gives any maximum of the density on a bond between two like atoms of a non-metal or metalloid to those atoms.", "The values leave out spin–orbit coupling.", "The remaining notes are on the crystal's structure and ground state.", "In an intermetallic compound, boride, carbide or silicide of a transition metal, the gap in r²SCAN can be too wide as well as too narrow."], "values": {"mean_charges_e": {"Cs": 0.8, "Au": -0.79, "Br": -0.84}, "mean_basin_volumes_Å3": {"Cs": 41.3, "Au": 53.0, "Br": 49.3}}, "structure": {"cell": {"a": 8.92, "b": 15.452, "c": 8.922, "beta": 109.47}, "sites": [["Cs", "4i", 0.2505, 0, 0.7493], ["Cs", "8j", 0.2496, 0.3337, 0.7499], ["Au", "2a", 0, 0, 0], ["Au", "4g", 0, 0.3336, 0], ["Au", "4h", 0, 0.1668, 0.5], ["Br", "2d", 0, 0.5, 0.5]], "relaxed_in": "r²SCAN", "starting_structure": "a calculated one from the Alexandria database"}, "ground_state": {"method": "r²SCAN", "program": "our DFT code", "energy_above_hull_meV_per_atom": 55, "magnetic_order": "none"}, "notes_on_the_results": {"notes": ["The basins leave out 3% of the cell, where the density is under 0.001 electrons per bohr³."]}, "run_times": {"this_property": ["Our DFT code, r²SCAN single point with Bader charges (12 atoms, 80 k-points): 13 s on 16 vCPUs (Intel Xeon)."]}}